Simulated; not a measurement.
{"formula": "RbHgIF2", "space_group": "P2_1/m", "property": "band gap", "method": {"name": "HSE06, without phonons or spin–orbit coupling, but for the values that name the coupling", "program": "dft", "known_error": "In our tests on 150 semiconductors to which it gave 1 to 4 eV, HSE06 missed the measured gap by 0.3 eV on average, and was up to about 1 eV too narrow in ionic ones."}, "notes": ["The change that spin–orbit coupling makes to the gap is from HSE06 made self-consistent with it.", "In our tests on 16 gaps under 4 eV, HSE06 with the coupling was 0.2 eV narrower than measured on average, and it can be 1 eV narrower in an ionic crystal.", "Coordinates of k are in the reciprocal axes of the conventional cell."], "structure": {"cell": {"a": 6.721, "b": 4.864, "c": 8.299, "beta": 97.08}, "sites": [["Rb", "2e", 0.1768, 0.25, 0.4003], ["Hg", "2e", 0.1732, 0.25, 0.9086], ["I", "2e", 0.5197, 0.25, 0.7924], ["F", "2e", 0.9676, 0.25, 0.6637], ["F", "2e", 0.968, 0.25, 0.085]], "relaxed_in": "r²SCAN+rVV10", "starting_structure": "a calculated one from the Alexandria database"}, "values": {"band_gap_eV": 3.34, "gap_type": "direct", "valence_top_at": "Γ", "conduction_bottom_at": "Γ", "least_direct_gap_eV": 3.34, "band_gap_with_spin_orbit_eV": 3.01, "least_direct_gap_with_spin_orbit_eV": 3.01}, "ground_state": {"method": "r²SCAN+rVV10", "program": "dft", "energy_above_hull_meV_per_atom": 37, "band_gap_eV": 2.57, "band_gap_with_spin_orbit_eV": 2.27, "magnetic_order": "none"}, "notes_on_the_results": {"notes": ["The valence bands are as high at the zone-boundary point k = (0.5, 0, 0), to within 0.01 eV."]}, "run_times": {"this_property": ["HSE06 single point with band energies, 2 runs (10 atoms): 13 s (18 k-points, bands at 2 k-points) and 29 s (36 k-points, bands at 4 k-points) on 16 vCPUs (Intel Xeon).", "HSE06+SOC single point with band energies (10 atoms, 18 k-points, bands at 2 k-points): 99 s on 16 vCPUs (Intel Xeon).", "Together these used 38 vCPU-minutes."]}}